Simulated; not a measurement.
{"formula": "Ba5Sb3F", "space_group": "I4/mcm", "property": "barrier to an ion's migration", "of": {"ion": "Ba", "charge": 2, "mechanism": "vacancy", "path": "the easiest"}, "method": {"name": "r²SCAN+rVV10 in a supercell, on paths from nudged elastic bands in the learned potential PET-MAD", "program": "The DFT code, with UPET 0.3.1 and ASE 3.30 for the paths", "known_error": "For doubly charged ions in crystals without moments we have compared only four barriers with measurements, which plain r²SCAN missed by 0.1 to 0.3 eV, three of them too low."}, "notes": ["The barrier is the least energy, above the lowest form of one isolated vacancy, at which the hops that were found join into an endless path. The energy to make the vacancy, its binding to other defects, and zero-point motion are left out.", "The supercell has 72 atoms and repeats every 13.3 Å, with the crystal's lattice held. The vacancy is made by removing Ba²⁺, against a uniform background charge, so no polaron goes with it.", "The potential's own figures and the size corrections come from structures that the learned potential PET-MAD relaxed and DFT didn't. The potential was trained on r²SCAN, and has no notion of charge.", "Each energy has its own size correction, for the strain between the defect and its periodic copies, which the potential finds in a cell of 288 atoms.", "An element's sites are numbered in the order in which the structure lists them.", "The search follows a limited number of forms and hops, and can miss a lower path.", "Fixed settings of the search for hops, unless a run says otherwise: BFGS relaxes the defect's forms to 0.015 eV/Å or for 150 steps, whichever comes first. Each hop is first relaxed halfway along, in up to 5 of the roomiest ways past the atoms in between. Only hops that may bear on a barrier, and a few more, get a band, by one of those ways. Another way gets one only if its middle lies below that band's top, so a lower way can be missed. A band starts with 5 to 9 images between its ends, and has springs of 1 eV/Å² and the improved tangent. FIRE moves it to 0.3 eV/Å or for 25 steps, and then, with its top image climbing and looser limits for the others, to 0.04 eV/Å or for 80 steps. A band that passes a resting place is split there. A top image that hasn't settled is then moved on its own, by BFGS. A hop is given up if its ends relax to other places, if over 0.12 eV/Å is left on its top image, or if an atom jumps over 2.2 Å between images. In a larger cell BFGS relaxes each form and saddle to 0.01 eV/Å or for 110 steps, with a saddle kept from moving along its unstable mode, or along its band if none is found. It counts as lost there if its fastest atom's distance to one of its 4 nearest neighbours changes by over 0.3 Å. Any band still running 120 minutes into the search is stopped, and so is any relaxation at 180 minutes.", "Fixed settings of the denser bands in PET-MAD: up to 12 hops that still have no saddle, and may decide the easiest path or the barrier that was asked for, get such bands from two starts, and keep the lower. Those have 7 to 35 images between their ends, whatever number the run has set, and springs of 5 eV/Å². FIRE moves them whole for up to 250 steps, and only then do their top images climb, by BFGS. They are given up 220 minutes into the search, and in this potential the search's other two limits on time are 180 minutes longer than usual.", "Fixed settings of DFT's correction of a hop: it takes up to 10 quasi-Newton steps, which start from the potential's force constants and move no atom over 0.2 Å. They end once the next is predicted to change the energy by under 0.02 eV, or 0.06 after the last that is allowed, and that change is added. A saddle whose first forces reach 0.15 eV/Å (rms) is also tested by a step off it, if any step is left.", "The values leave out spin–orbit coupling.", "The remaining notes are on the crystal's structure and ground state.", "Without spin–orbit coupling, a narrow gap in r²SCAN+rVV10 of a compound of Sb, Te, Hg or Tl can be too wide as well as too narrow.", "With spin–orbit coupling a gap in r²SCAN+rVV10 is usually too narrow, so it needn't be nearer the real one than the gap without."], "caution": "Some of these results are doubtful; see the notes after them.", "structure": {"cell": {"a": 9.401, "c": 15.391}, "sites": [["Ba", "4c", 0, 0, 0], ["Ba", "16l", 0.1532, 0.6532, 0.1426], ["Sb", "4a", 0, 0, 0.25], ["Sb", "8h", 0.3488, 0.8488, 0], ["F", "4b", 0, 0.5, 0.25]], "relaxed_in": "r²SCAN+rVV10", "starting_structure": "a guess, made by putting other elements into another crystal's structure, and relaxing or resizing it with learned potentials"}, "values": {"barrier_eV": 0.74, "path_crosses_the_crystal": "in all three directions", "hops_calculated_in_DFT": [{"between": "Ba1 and Ba2", "length_Å": 4.19, "saddle_above_the_lowest_form_eV": 0.74}], "energy_above_the_lowest_form_eV": {"Ba2": 0.0, "Ba1": 0.0, "the form that turned up along a path": 0.14}, "neighbours_of_the_moving_ion": {"at_the_limiting_saddle": "3 Sb at 3.22 to 3.35 Å and 1 F at 3.84 Å", "nearest_other_atom_there": "Ba at 4.05 Å", "nearest_Sb_there_had_they_not_moved": "2.92 to 3.15 Å", "nearest_Sb_when_it_is_on_its_lattice_site": "5 at 3.40 to 3.93 Å"}, "size_correction_in_the_barrier_eV": -0.02, "by_the_learned_potential_alone": {"barrier_eV": 0.75, "energies_along_the_limiting_hop_without_size_correction_eV": [0.08, 0.15, 0.41, 0.75, 0.83, 0.68, 0.43, 0.18, 0.09], "limiting_hop_bows_by_Å": 0.2}}, "ground_state": {"method": "r²SCAN+rVV10", "program": "dft", "energy_above_hull_meV_per_atom": 0, "magnetic_order": "none"}, "notes_on_the_results": {"notes": ["In PET-MAD the perfect supercell is slightly unstable: relaxed from small random shifts, its atoms end up to 0.17 Å from their sites, and its energy falls by 0.8 meV per atom, or 0.06 eV in all. The hops are those of the distorted supercell, with one of each kind standing for the rest.", "As the potential relaxes it, without DFT, the vacancy can rest in several forms. The lowest turned up only along one of the paths, and is at Ba2. Another, which is 0.08 eV lower, is at Ba1. Another, which is 0.05 eV lower, is at Ba2. Those heights are against the first, which is the lowest in the cell of 72 atoms, but not in a larger one.", "The potential's figures are counted from its own lowest form, which it puts 0.03 eV below the one that is lowest in r²SCAN+rVV10.", "The path that was followed crosses the crystal in the ab plane. With other hops, which only the potential followed here and puts no higher than the limiting one, a path crosses the crystal in all three directions.", "On the potential's vacancy and saddle, r²SCAN+rVV10 found forces of 0.08 eV/Å (rms). Relaxing them in r²SCAN+rVV10 moved atoms by up to 0.11 Å. That took 2 steps for the vacancy and 1 step for the saddle.", "Of 7 candidate hops, the potential has a finished band for 5. With no correction for the cell's size, it has the limiting hop's top at 0.83 eV. The lowest hops that this calculation left to the potential are one from Ba2 to Ba2, of 4.19 Å along ⟨111⟩, with its top at 0.27 eV; one from Ba2 to Ba2, of 4.07 Å along ⟨110⟩, at 1.17 eV; one from Ba2 to Ba2, of 4.39 Å in the bc plane, at 1.29 eV. Those with no finished band include one from Ba2 to Ba2, of 5.04 Å in the ab plane, whose roughly relaxed middle lies at 1.66 eV.", "Joining hops into one network in all three directions takes 0.74 eV, by a calculation that rests partly on structures which only the potential relaxed.", "In the supercell the potential has 0.83 eV for the saddle that limits its own easiest path, and on the same structures, with no atom moved, a second potential, PET-OMat, has 0.36 eV."]}, "run_times": {"this_property": ["The learned potential PET-MAD, relaxations and nudged elastic bands for a vacancy's hops, then single points of the smaller cell in PET-OMat (71 atoms, at least 5 paths, minima and saddles relaxed again with 287 atoms): 3.8 min on 16 vCPUs (Intel Xeon).", "The learned potential PET-MAD, finite-difference Hessian to precondition DFT's steps, 4 runs (71 atoms): 43 to 55 s each on 4 vCPUs (AMD EPYC), summing to 3.2 min.", "r²SCAN+rVV10 single point, 13 runs (71 atoms, 2 k-points, charged cell): 17 to 34 s each on 16 vCPUs, summing to 4.6 min.", "Together these used 2.5 vCPU-hours."]}}